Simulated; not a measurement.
{"material": "amorphous La₆₉Zr₃₁ oxide", "nominal_atomic_percent": {"La": 25.99, "O": 62.34, "Zr": 11.68}, "how_its_cells_were_made": "The learned potential PET-MAD-S 1.6 cooled 6 melts of about 100 atoms (starting temperature 4000 to 4400 K) at 88 to 97 K/ps, with its pressure corrected to DFT's, to 45% of their starting temperature, and then to 300 K in a few ps. VASP, in r²SCAN+rVV10 without spin, then relaxed each glass's atoms and volume at 0 K. Springs kept the hot anions from pairing. So fast a quench leaves more disorder than a real glass has, and the composition may really crystallise or unmix.", "cells": 6, "density": {"method": "The volume that VASP's r²SCAN+rVV10 gave after the learned potential's quench.", "known_error": "It was 4% from the measured density (root mean square) in 45 oxide glasses and dense films.", "g_per_cm3": 5.93}, "thermal_conductivity": {"method": "Calculated by the harmonic theory of Allen and Feldman, in r²SCAN+rVV10 without spin, by our plane-wave PAW DFT code. That relaxed each cell's atoms again at its volume, to 0.003 eV/Å, and found its force constants by perturbation theory, at 500 eV and Γ. They were interpolated to 4×4×4 wavevectors, with the long-ranged forces of the Born charges. A mode's diffusivity sums its couplings to the others by the heat flux, and we gave that sum's delta function a Gaussian's standard deviation of 0.87 to 0.89 meV, which is four spacings of the lower half of the modes. The modes have Bose–Einstein statistics, and the structure is frozen at every temperature. Anharmonicity, the long free paths of sound waves, any electrons' heat and a film's interfaces are left out.", "known_error": "It usually reads low, and it failed its check on films. For about 55 bulk oxide glasses at room temperature, it gave a median 0.8 of the measured value, and 0.65 to 1.1 for eight in ten. About a quarter of those were measured as diffusivities, which we multiplied by our own heat capacities. For 19 oxide and nitride films the median was 0.8 too, but that range was 0.5 to 1.6, and it predicted the changes between one laboratory's films no better than assuming none. In–Zn and In–Ga–Zn oxides read 0.45 to 0.75, and no oxide of Hf or Zr could be checked. Other temperatures are nearly unchecked, and the cold values can be much lower still, as Si₃N₄'s was at 100 K.", "numerical_tests": "In tests on three to fourteen oxide cells each, other k-points, a higher cutoff or HSE06 moved the value at 300 K by under 2%. Twice the atoms moved Al₂O₃'s by 2%, and SiO₂'s by −1 ± 8%. VASP's force constants, with our own sum, agreed within 3% in two cells.", "cautions": ["Some of these results are doubtful; see the notes after them."], "at_300_k_w_per_m_k": 0.75, "its_standard_error_over_the_cells": 0.006, "by_cell_at_300_k_w_per_m_k": {"1": 0.745, "2": 0.765, "3": 0.739, "4": 0.734, "5": 0.744, "6": 0.774}, "thermal_diffusivity_at_300_k_mm2_per_s": 0.348, "by_temperature_w_per_m_k": {"100 K": 0.421, "150 K": 0.558, "200 K": 0.65, "250 K": 0.71, "300 K": 0.75, "400 K": 0.798, "500 K": 0.822, "600 K": 0.837}, "notes_on_the_results": {"cautions": ["In cell 4, the Bragg reflections are near or over our limit for a glass, so there may be some crystalline order.", "In cells 1, 4 and 5, some interpolated modes away from Γ are imaginary, and are left out."]}}, "minimum_thermal_conductivity": {"method": "Cahill and Pohl's formula, for comparison, with the speeds of sound from Voigt's averages of VASP's r²SCAN+rVV10 elastic constants. For those a learned potential proposed how the ions follow a strain.", "known_error": "For about 75 oxides and nitrides, the value at 300 K was a median 1.0 times the measured one, and 0.7 to 1.6 for eight in ten. Such cells' Young's moduli average about a fifth under the measured ones, so the speeds are probably a tenth low.", "longitudinal_and_transverse_speeds_km_per_s": [4.71, 2.37], "at_300_k_w_per_m_k": 0.76, "at_high_temperature_w_per_m_k": 0.83}, "thermodynamics": {"method": "Our harmonic sums over the same r²SCAN+rVV10 modes of our DFT code, at constant volume.", "known_error": "They weren't checked against measurements. They leave out anharmonicity, expansion, the glass transition and the configurational entropy.", "heat_capacity_j_per_g_k": {"100 K": 0.176, "150 K": 0.252, "200 K": 0.304, "250 K": 0.34, "300 K": 0.364, "400 K": 0.393, "500 K": 0.408, "600 K": 0.417}, "vibrational_entropy_at_300_k_j_per_k_and_mole_of_atoms": 24.4, "zero_point_energy_mev_per_atom": 54.1}, "vibrations": {"method": "Our sums over the same harmonic r²SCAN+rVV10 modes and Allen–Feldman diffusivities of our DFT code, with the cells pooled. A participation ratio is 1 where all atoms share a mode's energy equally.", "known_error": "They weren't checked against measurements. In four cells of various glasses, VASP's wavenumbers agreed within about 5 cm⁻¹ (root mean square). So small a cell describes the lowest band poorly, and overstates a localised mode's participation ratio.", "columns": ["per cent of the modes", "their mean diffusivity in mm²/s", "per cent of the conductivity at 300 K", "their mean participation ratio at Γ", "per cent of the infrared intensity at Γ, by the Born charges of every cell"], "by_wavenumber_per_cm": {"0 to 50": [2.9, 0.781, 7.8, 0.18, 0.3], "50 to 100": [10.6, 0.492, 17.9, 0.26, 1.6], "100 to 150": [12.2, 0.41, 17.0, 0.31, 3.9], "150 to 200": [10.5, 0.323, 11.1, 0.4, 9.4], "200 to 250": [10.5, 0.264, 8.8, 0.41, 12.9], "250 to 300": [10.0, 0.279, 8.4, 0.37, 17.2], "300 to 350": [9.0, 0.3, 7.7, 0.37, 18.4], "350 to 400": [7.9, 0.291, 6.2, 0.32, 12.4], "400 to 450": [6.7, 0.283, 4.7, 0.3, 7.8], "450 to 500": [5.6, 0.288, 3.7, 0.3, 6.4], "500 to 550": [4.8, 0.303, 3.0, 0.3, 4.4], "550 to 600": [3.5, 0.319, 2.1, 0.27, 2.8], "600 to 650": [2.3, 0.314, 1.3, 0.22, 1.3], "650 to 700": [2.4, 0.095, 0.4, 0.14, 0.8], "700 to 750": [1.1, 0.027, 0.0, 0.06, 0.4]}}, "dielectric_response": {"method": "Perturbation theory in r²SCAN+rVV10 by our DFT code, on a shifted 2×2×2 mesh, with the ions' part from the harmonic modes at Γ. One soft mode can dominate that part in a cell, so these are medians over every cell.", "known_error": "These weren't themselves checked against measurements. In 356 oxide cells both constants were a median 2% above those of a method in VASP, whose static constant erred by about 25% against measured oxides. That one was 1.6 to 1.8 times too high for five of nine films with much La or Zr, and only 0.4 to 0.6 of the four highest measured constants, those of Nb₂O₅, SrTa₂O₆, LaLuO₃ and a bismuth borate.", "electronic_dielectric_constant": 4.31, "static_dielectric_constant": 25.3, "mean_born_charges_e": {"La": 4.13, "O": -2.63, "Zr": 4.84}}, "run_times": ["r²SCAN+rVV10 relaxation, perturbation theory with a field and Allen–Feldman sums in our DFT code, 6 runs (98 to 101 atoms): 618 to 804 s each on 16 vCPUs (AMD EPYC)."]}